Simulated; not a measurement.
{"formula": "Ba3SrSb2O9", "space_group": "P-1", "property": "point defect", "of": {"defect": "La on Ba's site", "site": ["Ba", "2i", 0.0115, 1.005, 0.2498]}, "method": {"name": "HSE06 supercell at one k-point, with the atoms held where r²SCAN left them after a search in PBEsol, and corrected for its size", "program": "VASP 6.6.1, with our DFT code for the band gap and the permittivities, and pydefect 0.10.1 for the correction"}, "notes": ["Where La has a partly filled d or f shell, its levels are less sure, since its structures and spins come from semilocal functionals, and a hybrid too can misplace such a shell.", "This La has its usual valence at a charge of +1, so at −1 the last electrons may be trapped on the host's atoms beside it. Only the nearest neighbours are listed, so longer bonds may be left out.", "The remaining notes are on the crystal's structure and ground state.", "The gap in r²SCAN is typically 20 to 30% too narrow, by our tests."], "caution": "Some of these results are doubtful; see the notes after them.", "structure": {"cell": {"a": 6.114, "b": 6.118, "c": 15.173, "alpha": 90.17, "beta": 91.99, "gamma": 119.79}, "sites": [["Ba", "2i", 0.0115, 1.005, 0.2498], ["Ba", "2i", 0.3087, 0.6465, 0.9067], ["Ba", "2i", 0.3567, 0.6781, 0.5976], ["Sr", "1a", 0, 0, 0], ["Sr", "1b", 0, 0, 0.5], ["Sb", "2i", 0.3087, 0.6493, 0.344], ["Sb", "2i", 0.3591, 0.6874, 0.1562], ["O", "2i", 0.0542, 0.5641, 0.2346], ["O", "2i", 0.0815, 0.327, 0.3939], ["O", "2i", 0.1761, 0.8421, 0.3981], ["O", "2i", 0.1774, 0.3999, 0.0767], ["O", "2i", 0.2756, 0.908, 0.0906], ["O", "2i", 0.3131, 0.1996, 0.891], ["O", "2i", 0.4151, 0.2602, 0.5713], ["O", "2i", 0.4378, 0.486, 0.2544], ["O", "2i", 0.5151, 0.9468, 0.2612]], "relaxed_in": "r²SCAN", "starting_structure": "a measured one from the Crystallography Open Database"}, "values": {"host_band_gap_eV": 5.12, "stable_charges": null, "transition_levels": [{"charges": "+1/-1", "above_valence_band_eV": null, "below_conduction_band_eV": null}]}, "ground_state": {"method": "r²SCAN", "program": "our DFT code", "energy_above_hull_meV_per_atom": 0, "magnetic_order": "none"}, "notes_on_the_results": {"notes": ["Charges from +1 to −1 were calculated, in a supercell of 90 atoms whose images lie 10.6 Å apart. There, at one mean-value k-point, away from Γ, VASP relaxed 15 defect structures with PBEsol, and then, with r²SCAN, the best at each charge that the defect held. A relaxation stops, often at its first step in the second functional, once it is predicted to gain under 4 meV more in the first or 8 meV in the second, and that gain is counted. One that runs out of steps may have up to 50 meV left. The size correction (after Kumagai and Oba) uses a static permittivity of 16 to 28 by axis. Of three sites it is on the one that is lowest at a charge of +1, by 0.24 and 0.37 eV in PBEsol. Its other charges were started only there, and on another site its levels may differ.", "VASP then ran HSE06 on three of the defect's structures and on the perfect cell, with the atoms held. Those are the states that were stable in r²SCAN or might become so, with any other spin that lay lowest in PBEsol but that neither of the two could hold, and the hybrid hasn't tested any other charge. The valence-band top is the perfect cell's highest level, moved by r²SCAN's step from its k-point to the true top, and the gap of 5.1 eV is HSE06's by our DFT code. These values leave out spin–orbit coupling, which hardly changes the ground state's gap.", "As the Fermi level rises through the gap, the defect's charge seems to go from +1 to −1. (+1/−1) isn't settled: at a charge of 0, the study in r²SCAN, with self-interaction taken out, traps its electron, and the hybrid binds it less than that study does, and by under 0.6 eV if at all, on a structure from that study. Whatever that state's energy, the charges +1 and −1 cross 4.02 eV above the valence-band top and 1.10 eV below the conduction-band bottom, so the donor level is at least that deep. The charge of −1 may not be stable at all, since the state at a charge of 0 may lie lower.", "Counting from the valence-band top, the study from r²SCAN's energies, in the same gap, has (+1/0) at 3.85 eV; (0/−1) unsettled at 4.20 eV. That study's energy at a charge of 0 isn't plain r²SCAN's, whose self-interaction tends to spread a carrier. The trapped electron's energy is taken from its orbital, as calculated in the same structure without that carrier. Not all of that study's levels are settled.", "At a charge of +1, it has 7 O at 2.41 to 2.76 Å, where Ba had 8 O at 2.70 to 3.27 Å (of which 1 O is now 3.37 Å away), and lies 0.3 Å off the site. At a charge of −1, it has 7 O at 2.35 to 2.83 Å, where Ba had 8 O at 2.70 to 3.27 Å (of which 1 O is now 3.58 Å away), and lies 0.5 Å off the site, and one O atom has moved 1.3 Å off its site.", "With self-interaction taken out, the study in r²SCAN traps an electron 1.28 eV from the conduction-band bottom, at a charge of 0. Methods can differ by half an eV or more on such a carrier, even on one structure.", "These further numbers aren't settled. A state at a charge of 0 isn't counted, since a carrier is bound less than in r²SCAN with its self-interaction taken out. If it is counted, then by HSE06's own states, at +1, 0 and −1, the metastable (+1/0) lies 0.54 eV below the conduction-band bottom.", "HSE06 often makes so wide a gap too narrow, by a few tenths of an eV or, in the widest, by over 2 eV, so levels may lie further from one edge or both than is given, and one just inside the true gap may be missed."], "on_the_method": {"known_error": "Twenty donors' levels were 0.13 eV from measured ones on average, but the eight deeper than 0.1 eV were 0.3 off and the worst 1.2."}}, "run_times": {"this_property": ["Our DFT code, r²SCAN single point (30 atoms, 24 k-points): 8 s on 16 vCPUs (Intel Xeon).", "Our DFT code, HSE06 single point with band energies (30 atoms, 12 k-points, bands at 4 k-points): 5.0 min on 16 vCPUs (Intel Xeon).", "Our DFT code, r²SCAN single point with band energies (30 atoms, 50 k-points, bands at 4 k-points): 22 s on 16 vCPUs (Intel Xeon).", "Our DFT code, r²SCAN DFPT Γ-point phonons, permittivity and Born charges with their ground state (30 atoms, 24 k-points, further k-points of its own for the field's response): 2.7 min on 16 vCPUs (AMD EPYC).", "pydefect, finite-size charge corrections, 27 runs: 2 to 3 s each on 4 vCPUs, summing to 63 s.", "Its runs, timed or not, include those on the perfect crystal, and the semilocal search for the defect's structures."]}}